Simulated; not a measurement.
{"formula": "C24H20Cl2CuN4O4", "space_group": "P-1", "property": "band gap", "method": {"name": "HSE06, without phonons or spin–orbit coupling", "program": "dft", "known_error": "In our tests on nine magnetic oxides of copper, HSE06's gap was always wider than the measured one, by 1.4 eV on average."}, "notes": ["The least direct gap is taken within one spin.", "Excitations within a partly filled d shell can absorb light far below this gap.", "Coordinates of k are in the reciprocal axes of the conventional cell.", "The remaining notes are on the crystal's structure and ground state.", "r²SCAN binds monovalent Cu in oxides too weakly against divalent Cu and the metal, by about 0.1 eV for each Cu atom in our test against measurement. So it makes Cu₂O unstable against CuO and Cu, though the real one is stable.", "r²SCAN+rVV10 can choose the wrong magnetic order, or give one to a crystal that really has none."], "caution": "The crystal's structure or ground state is in some doubt; see the notes after the results.", "structure": {"cell": {"a": 8.508, "b": 8.664, "c": 8.735, "alpha": 67.6, "beta": 86.53, "gamma": 62.72}, "sites": [["N", "2i", 0.1934, 0.8817, 0.8795], ["N", "2i", 0.3166, 0.9571, 0.1349], ["H", "2i", 0.0322, 0.2957, 0.4834], ["H", "2i", 0.0048, 0.9325, 0.7072], ["H", "2i", 0.1241, 0.4802, 0.8724], ["H", "2i", 0.1176, 0.4121, 0.369], ["H", "2i", 0.1891, 0.338, 0.675], ["H", "2i", 0.2202, 0.4997, 0.1255], ["H", "2i", 0.2237, 0.7631, 0.5502], ["H", "2i", 0.2709, 0.0813, 0.3022], ["H", "2i", 0.4074, 0.1175, 0.5572], ["H", "2i", 0.4506, 0.4088, 0.3349], ["Cu", "1a", 0, 0, 0], ["C", "2i", 0.1467, 0.8675, 0.7449], ["C", "2i", 0.2621, 0.3996, 0.9307], ["C", "2i", 0.2699, 0.7714, 0.6586], ["C", "2i", 0.3146, 0.4106, 0.0677], ["C", "2i", 0.3298, 0.2591, 0.7239], ["C", "2i", 0.3726, 0.9731, 0.266], ["C", "2i", 0.3691, 0.8029, 0.9366], ["C", "2i", 0.3881, 0.279, 0.8587], ["C", "2i", 0.4289, 0.8267, 0.0723], ["C", "2i", 0.4479, 0.6781, 0.7208], ["C", "2i", 0.4506, 0.1352, 0.6606], ["C", "2i", 0.5019, 0.69, 0.8629], ["O", "2i", 0.1049, 0.2992, 0.3922], ["O", "2i", 0.1514, 0.082, 0.0625], ["Cl", "2i", 0.1369, 0.6779, 0.3179]], "relaxed_in": "r²SCAN+rVV10", "starting_structure": "a measured one from the Crystallography Open Database"}, "values": {"band_gap_eV": 3.0, "gap_type": "between opposite spins", "valence_top_at": "zone-boundary point k = (0.5, 0, 0)", "conduction_bottom_at": "zone-boundary point k = (0.5, 0, −0.5)", "least_direct_gap_eV": 3.1, "least_direct_gap_at": "zone-boundary point k = (0.5, 0, 0)", "sizes_of_the_largest_moments_within_atomic_spheres_μB": {"Cu": 0.72}}, "ground_state": {"method": "r²SCAN+rVV10", "program": "dft", "energy_above_hull_meV_per_atom": 267, "band_gap_eV": 1.54, "magnetic_order": "ferromagnetic", "kind_of_order_is_decided_in_this_method": false}, "notes_on_the_results": {"notes": ["The valence top is in the majority spin, and the conduction bottom in the other.", "The remaining notes are on the crystal's structure and ground state.", "The magnetic order is undecided, since the lowest states are too close to rank with confidence. The spins lie 8.5 Å or more apart and hardly couple, so they would be paramagnetic at all but the lowest temperatures."]}, "run_times": {"this_property": ["HSE06 single point with band energies (55 atoms, 3×3×3 k-mesh, bands at 8 k-points, spin-polarised): 84 s on 32 vCPUs (Intel Xeon)."]}}